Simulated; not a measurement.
{"formula": "TaFeRhPt", "space_group": "Pmmm", "property": "plasma frequency and Fermi velocity", "method": {"name": "r²SCAN", "program": "The DFT code and BoltzTraP2 26.3.1", "known_error": "In our tests on 28 metals, its plasma frequencies missed the measured ones by 13% in the median and were mostly too high, most of all in the magnets Fe and FeSn, at 1.7 and 2.6 times the measured."}, "notes": ["BoltzTraP2 interpolated the bands from 559 irreducible k-points. The sums over the Fermi surface are at 300 K, without spin–orbit coupling. The plasma frequency is Drude's, unscreened. All electrons are taken to have one mean free path λ, which isn't calculated. Correlations that make electrons heavier are left out.", "These are the figures of the magnetic order that is given, and can change much with that order.", "The remaining notes are on the crystal's structure and ground state.", "r²SCAN puts the magnetic metals Cr, Fe and Co too low in energy beside many of their compounds, so one that has been made can seem unstable, most of all where that element is among its competing phases.", "r²SCAN can give a metal moments that are too large, or that the real one lacks, and can choose the wrong order."], "structure": {"cell": {"a": 3.817, "b": 3.831, "c": 3.943}, "sites": [["Ta", "1a", 0, 0, 0], ["Fe", "1d", 0.5, 0, 0.5], ["Rh", "1f", 0.5, 0.5, 0], ["Pt", "1g", 0, 0.5, 0.5]], "relaxed_in": "r²SCAN", "starting_structure": "a calculated one from the Alexandria database"}, "values": {"plasma_frequency_eV": 4.16, "rms_fermi_velocity_1e5_m_per_s": 5.77, "resistivity_times_mean_free_path_1e-16_ohm_m2": 17.6, "lowest_plasma_frequency_eV": 4.13, "highest_plasma_frequency_eV": 4.22, "resistivity_times_mean_free_path_along_best_axis_1e-16_ohm_m2": 16.1, "resistivity_times_mean_free_path_along_worst_axis_1e-16_ohm_m2": 20.0, "spin_polarisation_of_current_percent": -56}, "ground_state": {"method": "r²SCAN", "program": "dft", "energy_above_hull_meV_per_atom": 16, "magnetic_order": "ferromagnetic"}, "notes_on_the_results": {"notes": ["The plasma frequency is 4.22 eV along c, 4.14 along a and 4.13 along b, with a root mean square of 4.16.", "The resistivity times λ is 16.1 × 10⁻¹⁶ Ω m² along c, 17.1 along a and 20.0 along b, with a harmonic mean of 17.6.", "The mean plasma frequency is 1.95 eV for the majority spin and 3.68 eV for the minority spin, which add in squares. In these sums the two spins have 0.04 and 0.24 states per eV and atom, with root-mean-square velocities of 6.93 and 5.53 × 10⁵ m/s. With one relaxation time, the current's spin polarisation is 56%, in favour of the minority spin."]}, "run_times": {"this_property": ["r²SCAN single point with band energies, 3 runs (4 atoms, 3,456 k-points, spin-polarised): from 17 s (bands at 221 k-points) to 20 s (bands at 320 k-points) on 16 vCPUs (AMD EPYC), summing to 57 s.", "BoltzTraP2, band interpolation and Boltzmann transport, 2 runs (4 atoms, 11 bands): 19 s (221 irreducible k-points) and 19 s (559 irreducible k-points) on 4 vCPUs (AMD EPYC).", "Together these used 18 vCPU-minutes."]}}